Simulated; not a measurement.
{"film": "amorphous In–Ga oxide (In:Ga = 1:5)", "defect": "one F in place of an O", "series": "F atoms in place of O in amorphous In–Ga oxide (In:Ga = 1:5), from site to site", "method": "Plane-wave PAW DFT in our DFT code, at the one k-point (¼, ¼, ¼) and at the film's own fixed lattice. r²SCAN found the structures, with the middle of a smooth cutoff at 330 eV in the searches and then at 540 eV. HSE06, DD-PBE0 and HISS are single points at those structures, at 510 eV. DD-PBE0 has 1/ε∞ = 0.298 of exact exchange, by the film's calculated ε∞, and HISS is a double range-separated hybrid. An even number of electrons was relaxed without spin, and then tested for a lower magnetic state in r²SCAN, but not in the hybrids. \"HSE06, relaxed\" is no single point, but has each structure converged again in HSE06. At each charge DFT relaxed starting structures about the site. Where a first round of those gave a form of the wanted sort, with an even number of electrons, a learned potential proposed more. The lowest form of that sort was taken, which needn't be the lowest in the cell. Where hops were searched, it then settled, step by step, into any lower minimum that it reaches with its charge kept, either over less than 0.2 eV or, if that minimum is no hop away, by a way no higher than its lowest hop. The film wasn't annealed about it. At +1 it's the ion F⁻ at the chosen O's site, or within 2.5 Å of it. At −1, r²SCAN searched for a form that traps two further electrons on metals, of which one lies within 4.2 Å of that site or of the ion. Where there is none, or the level (+1/−1) lies over the conduction edge, it's a shallow donor as far as this search shows, and any such trap is at most metastable. Its starts had the ion at or beside its site, so that form and level are for an ion that has had no time to diffuse away. Parting into a neutral vacancy and a distant ion is often lower, and is estimated apart, where both were calculated. That adds the vacancy's formation energy to that of the added ion that is its cell's lowest in r²SCAN, with no interaction or barrier. Charge 0 wasn't searched, since all three traps of one electron that we tested gave it to the band in a larger cell. A formation energy has the Fermi level at the same method's conduction edge, counts F from ½F₂ and O from ½O₂ at rest, and has Kumagai and Oba's correction for a charge's images. A level (q/q′) is the Fermi level at which those charges' lowest forms tie. Unless they say otherwise, levels are counted from the same method's conduction edge in the perfect cell, with its atoms at rest, so a positive one is in the band. The valence edge is that cell's highest filled level, and a level under it means that the holes would rather be in the band. Two charges' forms may lie at different places, and what is calculated from both then includes the energy of that move. The edges are from a 2×2×2 mesh through Γ. Electrons that spread over more than a quarter of the atoms are the band's, and give no value. Atoms' charges and spins, lengths and harmonic wavenumbers are r²SCAN's, the last with all but the defect's own atoms held. A free energy adds the ideal gases, those atoms' modes and an O₂'s spin states, less the chosen O's three modes for each O of the film that those atoms include or replace, and no other change in the film's vibrations or edges. To see whether the glass itself had relaxed, each of r²SCAN's forms was undone and relaxed, which can miss a gain. A form one hop away wasn't, and may include one. It's the end of a hop that was recorded, and others may end lower. In, Ga and Zn count as bonded to O, F or N within 2.65, 2.35 and 2.5 Å, and to Cl within 0.35 more. Two anions are bonded within 2.1 Å, or 2.3 with Cl. A metal's count of O leaves out an added O₂. Its bond to O is broken or made if it passes that length by 0.15 Å on both sides. Coordinates are in Å from the middle of the defect's anions, or from the O that has most of a lone hole, as are a form's distances to the chosen site and to other forms. The film's change leaves out any atom that is added or taken out, with its bonds.", "film's_making": "The film is modelled by 8 cubic, periodic and stoichiometric cells of 180 atoms, with no surface and no hydrogen of their own. A learned potential cooled each from a melt, at 10 K/ps from 1,900 to 700 K, at no pressure. r²SCAN relaxed the cells to zero pressure, though a cube keeps a shear stress of about 1 GPa, and aged them: it put a vacancy (neutral, and +2) or a proton at each O, or a hydride beside each metal atom, relaxed, undid that and relaxed again, and kept any form that was over 0.04 eV lower with no O–O or metal–metal bond. A wider search can still find lower ones. A sputtered or ALD film isn't made so, and its structure may differ.", "known_errors": "At 30 sites of ten such defects in three compositions, r²SCAN's search was repeated with up to twice the starts and other random shakes. Of their 55 forms, 51 kept their energy within 0.05 eV. The other four differed by 0.3 to 0.5 eV (20 to 35% of r²SCAN's mean gap), two each way, so a search can miss a lower form. The two that fell were among the five traps beside F or Cl, so the level (+1/−1) may well be too high, there by 0.15 eV. In cells four times as large, relaxed again in r²SCAN at the lower cutoff and with no new search, 55 formation energies moved by 0.13 eV, and 39 levels by 0.12 (root mean squares; both about 9% of that gap). Those of charged added O, of two holes and of two trapped electrons moved by up to 0.5. At the same structures, 16 r²SCAN levels differed in VASP by 0.04 eV, and 47 formation energies by 0.08 (root mean squares; 3 and 6% of that gap). From each method's conduction edge, 27 two-electron levels of added O, and of N, F or Cl in an O's place, lay on average 0.60 eV higher in r²SCAN than in the RPA with G₀W₀'s edge, and 0.42 higher in HSE06 (20 and 14% of G₀W₀'s gap). DD-PBE0's and HISS's differed from the RPA's by 2 and 4% of it (root mean squares).", "lab_check": "No energy or level of this defect in an amorphous film was compared with a measurement, so those and their trends with composition are unchecked. In crystals, the enthalpies of making ZnF₂ and GaF₃ from their metals' oxides and F₂, with O₂ given off, were compared with measured ones, at 298 K and with r²SCAN's harmonic modes. HSE06's were 2.5% off (0.05 eV for each F; a root mean square), within our bar of 0.2 eV, r²SCAN's and DD-PBE0's 3%, and HISS's 6%. In crystalline In₂O₃ and ZnO, r²SCAN's search found no form that traps further electrons. That agrees with measured films of In₂O₃ and (Mg,Zn)O, in which F is a shallow donor, though most of their F gives no carrier. HSE06's gap of amorphous InGaZnO₄ is 21% under measured ones, and DD-PBE0's and HISS's are 8 to 9% over.", "cell": {"atoms": "In12 Ga60 O108", "side_Å": 13.13, "film's_density_g/cm³": 5.5}, "site": "cell 6, site 101 (InGa2), an O that was chosen at random, apart from its cell's others", "that_O_in_the_perfect_film": {"its_metals_(and_how_many_O_each_has)": "Ga at 1.85 Å (4 O), Ga at 1.86 Å (4 O), In at 2.18 Å (6 O)", "Bader_charge_e": -1.3, "electron's_potential_energy_over_the_mean_at_O_eV": 0.35, "atoms_within_3.5_Å_of_it_xyz": "O 0.00 0.00 0.00; Ga 0.57 0.54 1.68; Ga 0.21 -1.79 -0.46; In 0.57 0.68 -1.99; O 1.68 -1.43 -1.50; O -2.58 1.35 0.41; O 2.19 1.54 1.26; O 0.50 -2.74 1.06; O 0.89 2.69 -1.12; O -1.35 -2.57 -0.96; O -0.42 1.69 2.62; O -1.15 1.85 -2.33; O 1.13 -0.75 2.90; Ga -2.62 1.25 -1.46"}, "cell's_gap_eV": {"r²SCAN": 1.68, "HSE06": 2.79, "DD-PBE0": 3.98, "HISS": 3.78, "HSE06, relaxed": 2.84}, "calculated_static_permittivity_in_the_correction": 11.8, "charges": [{"charge": "+1", "starting_structures": "22", "it_is": "a fluoride ion", "its_anions": [{"atom": "F", "its_metals_(and_how_many_O_each_has)": "Ga at 1.91 Å (3 O), Ga at 1.97 Å (3 O)", "Bader_charge_e": -0.78}], "from_the_chosen_site_Å": 0.34, "film's_change": {"furthest_move": "O by 0.42 Å"}, "atoms_within_3.5_Å_xyz": "F 0.00 0.00 0.00; Ga 0.77 0.63 1.63; Ga 0.35 -1.78 -0.76; O 1.77 -1.04 -1.60; In 0.75 0.76 -2.50; O -2.41 1.38 0.10; O 0.68 -2.66 0.76; O 2.32 1.54 1.02; O -0.35 1.75 2.38; O -1.20 -2.48 -1.29; O 1.28 -0.77 2.68; O 1.02 2.63 -1.37; Ga -2.48 1.28 -1.76; O -1.00 1.87 -2.63; O -1.72 -1.57 2.51", "its_own_atoms'_wavenumbers_cm⁻¹": [428, 308, 198], "formation_energy_eV": {"r²SCAN": -0.52, "HSE06": -0.28, "DD-PBE0": 0.2, "HISS": 0.08, "HSE06, relaxed": -0.25}, "of_which_the_images'_correction_in_r²SCAN_eV": 0.13, "to_add_for_a_free_energy_eV": {"against": "1 bar of F₂ and 0.2 bar of O₂", "100 °C": -0.06, "250 °C": -0.09, "400 °C": -0.12}}, {"charge": "−1", "starting_structures": "45, of which 25 shared their charge with a band, or had no bond to hold it", "it_is": "a fluoride ion, with two electrons trapped near it", "its_anions": [{"atom": "F", "its_metals_(and_how_many_O_each_has)": "Ga at 1.84 Å (3 O), In at 2.27 Å (5 O)", "Bader_charge_e": -0.78}], "trapped_electrons": {"of_the_highest_filled_level": "Ga with 3 O has 19% (and gains 0.60 e), Ga with 3 O has 19% (and gains 0.60 e)", "closest_of_those_metals": "Ga–Ga at 2.55 Å, against 3.28 in the perfect film"}, "from_the_chosen_site_Å": 0.32, "film's_change": {"furthest_move": "O by 2.53 Å", "move_over_0.5_Å": "3 O and 3 Ga", "bonds_broken": "1 In–O and 2 Ga–O", "bonds_made": "2 Ga–O"}, "atoms_within_3.5_Å_xyz": "F 0.00 0.00 0.00; Ga 0.66 0.38 1.67; In 0.53 0.39 -2.17; O 1.52 -1.49 -1.54; Ga 0.07 -2.61 -0.99; O -2.56 1.13 0.14; O 2.24 1.33 1.16; O 0.89 2.48 -1.23; O 0.48 -2.83 0.81; O -0.41 1.46 2.58; O 1.16 -0.98 2.76; O -1.11 1.63 -2.50; Ga -2.65 1.02 -1.73; Ga -2.42 -2.07 -0.98; Ga 1.83 2.94 0.24", "its_own_atoms'_wavenumbers_cm⁻¹": [470, 236, 208], "trapped_electrons'_Kohn–Sham_level_from_the_conduction_edge_eV": {"r²SCAN": -1.32, "HSE06": -2.07, "DD-PBE0": -3.15, "HISS": -2.78, "HSE06, relaxed": -2.08}, "formation_energy_eV": {"r²SCAN": 0.62, "HSE06": 0.45, "DD-PBE0": 0.0, "HISS": 0.28, "HSE06, relaxed": 0.43}, "of_which_the_images'_correction_in_r²SCAN_eV": 0.07, "to_add_for_a_free_energy_eV": {"against": "1 bar of F₂ and 0.2 bar of O₂"}}], "between_the_charges'_forms_in_r²SCAN_Å": {"+1 and −1": 0.3}, "levels_from_the_conduction_edge_eV": {"(+1/−1)": {"r²SCAN": 0.57, "HSE06": 0.36, "DD-PBE0": -0.1, "HISS": 0.1, "HSE06, relaxed": 0.34}}, "stablest_of_these_charges_at_the_conduction_edge,_before_any_hop": {"r²SCAN": "+1", "HSE06": "+1", "DD-PBE0": "−1", "HISS": "+1", "HSE06, relaxed": "+1"}, "those_methods_agree_on_it": false, "formation_energy_of_this_site's_bare_vacancy,_before_any_settling_elsewhere,_by_charge_eV": {"+2": {"r²SCAN": 5.04, "HSE06": 5.39, "DD-PBE0": 6.46, "HISS": 6.52, "HSE06, relaxed": 5.45}, "0": {"r²SCAN": 3.82, "HSE06": 3.62, "DD-PBE0": 3.69, "HISS": 3.91, "HSE06, relaxed": 3.62}}, "energy_of_filling_it_from_½F₂,_with_electrons_at_the_conduction_edge_eV": {"from charge 0 to +1": {"r²SCAN": -4.34, "HSE06": -3.9, "DD-PBE0": -3.49, "HISS": -3.84, "HSE06, relaxed": -3.86}, "from charge +2 to +1": {"r²SCAN": -5.56, "HSE06": -5.66, "DD-PBE0": -6.26, "HISS": -6.44, "HSE06, relaxed": -5.69}}, "if_it_parts_into_that_vacancy_and_a_distant_ion": {"added_ions_compared_in_this_cell": 2, "formation_energy_of_the_lowest_at_−1_eV": {"r²SCAN": -3.42, "HSE06": -3.39, "DD-PBE0": -3.95, "HISS": -4.0, "HSE06, relaxed": -3.41}, "its_sum_with_the_neutral_vacancy's_eV": {"r²SCAN": 0.4, "HSE06": 0.23, "DD-PBE0": -0.26, "HISS": -0.09, "HSE06, relaxed": 0.21}, "that_sum_over_the_searched_form_at_−1_eV": {"r²SCAN": -0.22, "HSE06": -0.22, "DD-PBE0": -0.26, "HISS": -0.37, "HSE06, relaxed": -0.22}, "level_(+1/−1)_with_that_sum,_from_the_conduction_edge_eV": {"r²SCAN": 0.46, "HSE06": 0.25, "DD-PBE0": -0.23, "HISS": -0.08, "HSE06, relaxed": 0.23}}, "notes": ["In r²SCAN, HSE06, HISS and relaxed HSE06 it's a shallow donor here, unless the ion can leave its site behind, and this form at −1 is at most metastable."], "note_on_the_runs": "A run of rough relaxations has up to four, with the time of all and the steps of the longest.", "run_times": ["rough r²SCAN relaxations of a search, in our DFT code, 29 runs (180 atoms): 87 to 1,959 s each on 4 vCPUs (AMD EPYC, Intel Xeon).", "relaxations with a learned potential, and not DFT (180 atoms): 5 s on one shared H100.", "r²SCAN relaxation and single point, in our DFT code, 3 runs (180 atoms): 188 to 458 s each on 8 vCPUs (AMD EPYC, Intel Xeon).", "single points in HSE06, DD-PBE0, HISS, with the search for lower states, in our DFT code, 3 runs (180 atoms): 40 to 53 s each on one H100.", "HSE06 relaxation and single point, in our DFT code, 3 runs (180 atoms): 23 to 53 s each on one H100.", "r²SCAN force constants by finite differences, in our DFT code, 3 runs (180 atoms): 239 to 687 s each on 8 vCPUs (AMD EPYC, Intel Xeon).", "the molecule F₂ in each method, with its modes, in our DFT code (2 atoms): 280 s on 8 vCPUs (Intel Xeon).", "the molecule O₂ in each method, in our DFT code (2 atoms): 52 s on one H200.", "single points in r²SCAN, HSE06, DD-PBE0, HISS, with the search for lower states, in our DFT code (180 atoms): 153 s on one H100.", "single points in HSE06, with the search for lower states, in our DFT code (180 atoms): 43 s on one H100."]}